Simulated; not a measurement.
{"formula": "Zr2V4Ga3C3", "space_group": "C2/c", "property": "electric field gradients and quadrupole couplings", "method": {"name": "r²SCAN", "program": "dft", "known_error": "In our tests on 74 crystals, 83 quadrupole couplings of various elements lay typically 10% from the measured ones, and within 25% four times in five, though small ones can be far off."}, "notes": ["The gradients are for atoms at rest. Vzz is the tensor's principal value of largest size. A coupling is the size of eQVzz/h, for the isotope's tabulated quadrupole moment Q (Stone, IAEA, INDC(NDS)-0833, 2021). A site's number counts its element's sites in the structure's order."], "caution": "Some of these results are doubtful; see the notes after them.", "structure": {"cell": {"a": 9.092, "b": 5.238, "c": 13.434, "beta": 103.17}, "sites": [["Zr", "8f", 0.0414, 0.08, 0.8865], ["V", "8f", 0.1097, 0.4066, 0.0775], ["V", "8f", 0.2286, 0.422, 0.4225], ["Ga", "4e", 0, 0.4387, 0.25], ["Ga", "8f", 0.2397, 0.1543, 0.2521], ["C", "4c", 0.25, 0.25, 0], ["C", "8f", 0.0861, 0.2581, 0.5]], "relaxed_in": "r²SCAN", "starting_structure": "a calculated one from the Open Quantum Materials Database"}, "values": {"sites": {"Zr": {"Vzz_1e21_V_per_m2": -1.72, "asymmetry": 0.45, "isotope": "91Zr", "quadrupole_coupling_size_MHz": 7.32, "highest_NQR_line_MHz": 2.12}, "V1": {"Vzz_1e21_V_per_m2": 2.13, "asymmetry": 0.62, "isotope": "51V", "quadrupole_coupling_size_MHz": 2.68, "highest_NQR_line_MHz": 0.551}, "V2": {"Vzz_1e21_V_per_m2": 2.16, "asymmetry": 0.64, "isotope": "51V", "quadrupole_coupling_size_MHz": 2.71, "highest_NQR_line_MHz": 0.556}, "Ga1": {"Vzz_1e21_V_per_m2": -9.63, "asymmetry": 0.05, "Vzz_axis": "at 90° to its shortest bond (to Ga)", "isotope": "69Ga", "quadrupole_coupling_size_MHz": 39.8, "highest_NQR_line_MHz": 19.9}, "Ga2": {"Vzz_1e21_V_per_m2": -10.2, "asymmetry": 0.02, "Vzz_axis": "at 88° to its shortest bond (to Ga)", "isotope": "69Ga", "quadrupole_coupling_size_MHz": 42.1, "highest_NQR_line_MHz": 21.1}, "C1": {"Vzz_1e21_V_per_m2": 1.08, "asymmetry": 0.2}, "C2": {"Vzz_1e21_V_per_m2": -0.58, "asymmetry": 0.83}}}, "ground_state": {"method": "r²SCAN", "program": "dft", "energy_above_hull_meV_per_atom": 0, "magnetic_order": "none"}, "notes_on_the_results": {"notes": ["By Löwdin's projections, Ga1's p orbital along the axis of Vzz holds 1.03 electrons, and the two across it 0.76 each on average; Ga2's p orbital along the axis of Vzz holds 1.03 electrons, and the two across it 0.76 each on average. These counts move charge from anions to cations, so they compare only between sites with like neighbours, and to about 0.03 electron. In our tests such counts followed large changes of a gradient, but not always those of about 10%.", "At Zr, V1, V2, C1 and C2, a coarser mesh of k-points may change the gradient by up to a quarter, or by 0.04 × 10²¹ V/m² where it is small.", "Where the asymmetry is near 1, Vzz's sign and axis say little."]}, "run_times": {"this_property": ["r²SCAN single point with electric field gradients, 2 runs (24 atoms): 21 s (300 k-points) and 62 s (576 k-points) on 16 vCPUs (AMD EPYC).", "r²SCAN single point (24 atoms, 300 k-points): 42 s on 16 vCPUs (AMD EPYC).", "Together these used 33 vCPU-minutes."]}}